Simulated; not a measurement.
{"formula": "Ba3Ti2O7", "space_group": "I4/mmm", "property": "band gap under pressure", "method": {"name": "r²SCAN, from cells of slightly less and more volume with the shape and atoms relaxed, at 0 K", "program": "dft", "known_error": "In our tests of r²SCAN on nine mostly stiff crystals without moments, the gap's dE/d ln V was on average 1.0 eV from the measured one and its dE/dP 7 meV per GPa, though a soft crystal's error per GPa can be many times that."}, "notes": ["The remaining notes are on the crystal's structure and ground state.", "The gap in r²SCAN is typically 20 to 30% too narrow, by our tests."], "caution": "Some of these results are doubtful; see the notes after them.", "values": {"gap_slope_with_pressure_meV_per_GPa": 15.4, "gap_slope_with_log_volume_eV": -1.99, "least_direct_gap_slope_with_log_volume_eV": -1.03, "hydrostatic_bulk_modulus_GPa": 129}, "structure": {"cell": {"a": 4.004, "c": 21.34}, "sites": [["Ba", "2a", 0, 0, 0], ["Ba", "4e", 0, 0, 0.1833], ["Ti", "4e", 0, 0, 0.405], ["O", "2b", 0, 0, 0.5], ["O", "4e", 0, 0, 0.3142], ["O", "8g", 0, 0.5, 0.0945]], "relaxed_in": "r²SCAN", "starting_structure": "a calculated one from the Alexandria database"}, "ground_state": {"method": "r²SCAN", "program": "dft", "energy_above_hull_meV_per_atom": 7, "band_gap_eV": 2.31, "magnetic_order": "none"}, "notes_on_the_results": {"notes": ["With 2% less and more volume (steps of 0.02 in ln V), and the shape and atoms relaxed, the pressure changes by +2.75 and −2.40 GPa, which is a bulk modulus of 129 GPa. Each 1% of volume changes a by 0.29% and c by 0.42%.", "The r²SCAN gap changes by +39 meV when squeezed and by −41 meV when stretched, so dE/d ln V is −1.99 eV and dE/dP is 15.4 meV per GPa.", "The least direct gap changes by +20 meV when squeezed and by −21 meV when stretched, so its dE/d ln V is −1.03 eV and its dE/dP is 8.0 meV per GPa.", "Its elastic constants didn't settle whether the structure is mechanically stable, and these results are for it with its symmetry kept."]}, "run_times": {"this_property": ["r²SCAN relaxation in a fixed cell, 5 runs (12 atoms, 243 k-points): from 9 s (3 steps) to 15 s (5 steps) on 16 vCPUs (AMD EPYC), summing to 59 s.", "r²SCAN single point with band energies, 3 runs (12 atoms, 64 k-points, bands at 27 k-points): 9 to 11 s each on 4 vCPUs (AMD EPYC), summing to 30 s.", "Together these used 18 vCPU-minutes."]}}